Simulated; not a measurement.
{"formula": "Rb4NaCuO2Se", "space_group": "P4/mmm", "property": "refractive index and optical absorption", "method": {"name": "r²SCAN+rVV10 by independent particles, moved to HSE06's gap, without excitons, local fields, phonons or spin–orbit coupling", "program": "dft", "known_error": "In our tests on 54 crystals with direct gaps over 1.2 eV, it missed the refractive index measured below the gap by 3% on average, while Abbe numbers were about a quarter too high, and absorption near the edge was often only half the measured."}, "notes": ["The onsets share the error of HSE06's gap. In our tests on 80 compounds of Cu or Ag, HSE06 missed the measured gap by 0.35 eV on average, and was usually too narrow.", "The remaining notes are on the crystal's structure and ground state.", "r²SCAN binds monovalent Cu in oxides too weakly against divalent Cu and the metal, by about 0.1 eV for each Cu atom in our test against measurement. So it makes Cu₂O unstable against CuO and Cu, though the real one is stable.", "r²SCAN+rVV10 puts Cu's and Ag's filled d levels too high, so such a compound's gap is typically 0.6 to 1.1 eV too narrow, and can close."], "caution": "Some of these results are doubtful; see the notes after them.", "values": {"refractive_index_at_long_wavelengths": 1.78, "electronic_permittivity": 3.17, "refractive_index_at_589_nm": 1.86, "refractive_index_at_589_nm_by_polarisation": {"across c": 1.85, "along c": 1.88}, "birefringence_at_long_wavelengths": 0.021, "birefringence_at_589_nm": 0.029, "abbe_number": null, "onset_of_direct_absorption_at_1_per_μm_eV": 3.1, "onset_above_band_gap_eV": 0.83, "onset_of_direct_absorption_at_10_per_μm_eV": 3.84, "direct_absorption_at_589_nm_per_μm": 0, "efficiency_of_an_ideal_solar_cell_0.5_μm_thick_by_direct_absorption_percent": 4.0}, "structure": {"cell": {"a": 5.669, "c": 7.991}, "sites": [["Rb", "4i", 0, 0.5, 0.2541], ["Na", "1a", 0, 0, 0], ["Cu", "1b", 0, 0, 0.5], ["O", "2g", 0, 0, 0.2765], ["Se", "1c", 0.5, 0.5, 0]], "relaxed_in": "r²SCAN+rVV10", "starting_structure": "a calculated one from the Open Quantum Materials Database"}, "ground_state": {"method": "r²SCAN+rVV10", "program": "dft", "energy_above_hull_meV_per_atom": 47, "magnetic_order": "none"}, "notes_on_the_results": {"notes": ["Every transition is moved up by 1.17 eV, which makes the least direct gap 2.30 eV, as in HSE06. The band gap in HSE06 is 2.28 eV, and without phonons nothing is absorbed between the two.", "The transition across r²SCAN+rVV10's least direct gap, at Γ, is forbidden or nearly so: its Kane energy 2|p|²/m is under 0.01 eV. The first transition at that point whose mean Kane energy is 1 eV or more lies 1.26 eV higher.", "Direct absorption that is under 1 per μm, but can still matter in a thick piece, begins at the least direct gap of 2.30 eV.", "Some polarisation reaches 1 per μm at 3.02 eV, and each has done so by 3.57 eV. But they don't all reach it at once until 3.80 eV. By axis, it is first reached at 3.56 eV across c and 3.02 eV along c.", "Up to 9 eV, the mean ε₂, smoothed by 0.1 eV, has peaks of 0.17 at 3.2 eV, 2.8 at 4.2 eV, 3.5 at 5.7 eV and 3.2 at 6.9 eV.", "The mean index rises by 0.0681 from 656 to 486 nm, for an Abbe number of 12.6, which doesn't count, since the crystal absorbs at or near those wavelengths.", "Sunlight (AM1.5G) offers 9.3 mA/cm² above the band gap of 2.28 eV, of which a film 500 nm thick on a mirror, with no reflection at its front, absorbs 2.3. With only the radiative loss of a perfect absorber with that gap, a film's efficiency would be 4.0%. That is as uncertain as the absorption near the edge.", "The shift exceeds the gap that it corrects, so the strength of the absorption near the edge is uncertain."]}, "run_times": {"this_property": ["HSE06 single point (9 atoms, 64 k-points): 7 s on 16 vCPUs (AMD EPYC).", "r²SCAN+rVV10 single point with independent-particle optics (9 atoms, 64 k-points, 92 bands, k·p interpolation between the k-points): 29 s on 4 vCPUs (Intel Xeon).", "r²SCAN+rVV10 single point with independent-particle optics (9 atoms, 64 k-points, 1 k-point for the optics, 15 empty bands): 44 s on 4 vCPUs (Intel Xeon).", "Together these used 6.7 vCPU-minutes."]}}